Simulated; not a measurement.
{"material": "amorphous Zr₀.₉Sr₀.₁O₁.₉ on monolayer MoTe₂", "family": "amorphous insulators on monolayer channels", "design": {"channel": "MoTe2", "host": "Zr", "guest": "Sr", "share": 0.1, "nitrogen": 0}, "what": "one cell of amorphous Zr₀.₉Sr₀.₁O₁.₉", "formula": "Sr3Zr31O65", "method": "Quenched from the melt with the learned potential PET-MAD, which also gave the vibrations, and relaxed with its cell in r²SCAN (our DFT code). The gap with vibrations is from one snapshot, so its difference from the gap at rest is noisy. A gap is at Γ. It passes over one filled level for every 20 anions, and up to as many empty ones that are spread over fewer than ten atoms. The optical permittivity is from r²SCAN in VASP.", "check_against_measurements": {"summary": "This method failed its check, against 20 barriers for holes by photoemission on MoS₂ and WS₂ of one or more layers. A change of insulator was 1.31 eV off (root mean square), where 0.5 was allowed and predicting no change gives 1.28. The values were 1.0 eV off, and the worst, one each of TiO₂ and ZnO, 2.5 eV. Three changes of channel on silica were 0.95 eV off, against 0.57. Six conduction edges by internal photoemission were from 0.4 eV too low to 1.4 eV too high. These figures are from before hydrogen was tethered to the anions in the melt. The channel's gap, which the barrier for electrons subtracts, is unchecked, as are the density, the permittivity and the bonds.", "properties": {}}, "caveats": ["By our own rule, a cell is partly crystallised if its cations' strongest Bragg peak is over half a perfect crystal's. Glassy ones have 0.15 to 0.4 of it, and some lie between.", "The hybrid's gaps of these glasses can miss those of real films by about 2 eV either way. Silica's is 9.9 eV against a measured 8.9 (Afanas'ev and Stesmans, 2000)."], "quench_ps": 13.8, "partly_crystallised": false, "density_g_cm3": 5.211, "optical_permittivity_zz": 4.42, "gap_ev": {"r2scan": 4.336, "hse06": 5.408, "dielectric_dependent_pbe0": 5.95, "dielectric_dependent_pbe0_with_vibrations": 5.598}, "cations": {"Sr": {"anions_around": 7.0, "median_bond_angstrom": 2.52}, "Zr": {"anions_around": 6.323, "median_bond_angstrom": 2.131}}, "largest_force_left_ev_angstrom": 0.053, "structure_from_learned_potential": {"lattice_angstrom": [[10.948, 0.0, 0.0], [0.0, 10.948, 0.0], [0.0, 0.0, 10.948]], "sites_fractional": [["O", 0.3442, 0.2941, 0.0609], ["Zr", 0.2972, 0.128, 0.9874], ["Zr", 0.041, 0.0001, 0.868], ["O", 0.4694, 0.2807, 0.5343], ["O", 0.0808, 0.5439, 0.6527], ["O", 0.1045, 0.1427, 0.9748], ["O", 0.8702, 0.4152, 0.2527], ["Zr", 0.1434, 0.5611, 0.4769], ["O", 0.2547, 0.1743, 0.6253], ["O", 0.632, 0.8824, 0.8448], ["Zr", 0.0092, 0.3054, 0.925], ["O", 0.8261, 0.6024, 0.1003], ["O", 0.8396, 0.4721, 0.7636], ["O", 0.1673, 0.9196, 0.3625], ["O", 0.4823, 0.6476, 0.5767], ["Zr", 0.7812, 0.3882, 0.6201], ["O", 0.1133, 0.3401, 0.5178], ["O", 0.2167, 0.6016, 0.8439], ["Zr", 0.5608, 0.2095, 0.365], ["O", 0.3787, 0.3722, 0.3368], ["O", 0.2724, 0.6628, 0.3679], ["Zr", 0.7064, 0.5118, 0.2567], ["O", 0.8893, 0.4986, 0.4999], ["O", 0.8968, 0.8913, 0.4412], ["Zr", 0.1237, 0.7734, 0.2565], ["O", 0.1271, 0.3241, 0.7818], ["O", 0.5981, 0.2488, 0.1972], ["O", 0.7093, 0.2346, 0.7119], ["Zr", 0.7132, 0.0496, 0.7824], ["O", 0.3025, 0.468, 0.5421], ["Zr", 0.6731, 0.2664, 0.0363], ["Zr", 0.5227, 0.2762, 0.7305], ["O", 0.0697, 0.8112, 0.9015], ["O", 0.4119, 0.9881, 0.0362], ["O", 0.9507, 0.1716, 0.7988], ["O", 0.2467, 0.9858, 0.8571], ["O", 0.7445, 0.8503, 0.1186], ["Zr", 0.8499, 0.0657, 0.4788], ["O", 0.098, 0.4801, 0.3028], ["O", 0.6438, 0.4677, 0.0851], ["O", 0.9726, 0.7615, 0.6481], ["Zr", 0.3624, 0.7818, 0.5247], ["Zr", 0.5923, 0.7366, 0.7242], ["O", 0.3903, 0.1213, 0.3652], ["O", 0.9925, 0.5057, 0.9366], ["Zr", 0.0813, 0.0622, 0.2754], ["Zr", 0.5957, 0.9198, 0.0363], ["O", 0.0919, 0.3582, 0.0903], ["Zr", 0.8631, 0.6875, 0.5017], ["Zr", 0.2355, 0.4627, 0.729], ["O", 0.6091, 0.4435, 0.6317], ["Zr", 0.9, 0.8028, 0.0381], ["O", 0.501, 0.7521, 0.0844], ["O", 0.7722, 0.6621, 0.3414], ["Zr", 0.9869, 0.5097, 0.1318], ["Zr", 0.3814, 0.9759, 0.2376], ["O", 0.0755, 0.0033, 0.6894], ["O", 0.0352, 0.7039, 0.4094], ["O", 0.4437, 0.834, 0.3586], ["O", 0.6156, 0.6115, 0.8534], ["Zr", 0.2868, 0.2609, 0.4634], ["Zr", 0.4943, 0.4783, 0.4879], ["O", 0.6785, 0.0838, 0.4202], ["Zr", 0.7694, 0.5316, 0.9294], ["O", 0.0466, 0.683, 0.1171], ["Sr", 0.4532, 0.4933, 0.9642], ["O", 0.8385, 0.3392, 0.9972], ["Zr", 0.0249, 0.6552, 0.8003], ["Zr", 0.3583, 0.0243, 0.7124], ["O", 0.2344, 0.0723, 0.1687], ["Sr", 0.2938, 0.7892, 0.9452], ["Zr", 0.9812, 0.3256, 0.3752], ["Zr", 0.2561, 0.3773, 0.1924], ["O", 0.0153, 0.9126, 0.1723], ["O", 0.9218, 0.1617, 0.3035], ["O", 0.3158, 0.5449, 0.1377], ["O", 0.6652, 0.0936, 0.9682], ["Zr", 0.4094, 0.6768, 0.2284], ["O", 0.4034, 0.4178, 0.7646], ["O", 0.5354, 0.5797, 0.3251], ["Zr", 0.0632, 0.1927, 0.6441], ["O", 0.1558, 0.2447, 0.3129], ["O", 0.8753, 0.9552, 0.926], ["O", 0.8965, 0.2501, 0.5389], ["O", 0.4293, 0.8364, 0.7077], ["Sr", 0.6729, 0.8599, 0.3371], ["O", 0.2819, 0.8139, 0.1706], ["O", 0.2806, 0.9459, 0.5628], ["O", 0.5901, 0.3364, 0.8957], ["O", 0.857, 0.6958, 0.8862], ["O", 0.8189, 0.0096, 0.6466], ["O", 0.1993, 0.728, 0.5778], ["O", 0.6498, 0.3839, 0.4001], ["Zr", 0.0852, 0.8845, 0.5444], ["O", 0.5409, 0.0744, 0.7018], ["O", 0.0524, 0.0789, 0.48], ["O", 0.7137, 0.7451, 0.5925], ["O", 0.3864, 0.1784, 0.8331], ["O", 0.56, 0.9952, 0.2083]]}, "structure_after_r2scan": {"lattice_angstrom": [[11.162, -0.072, 0.207], [-0.072, 10.816, 0.08], [0.207, 0.08, 10.909]], "sites_fractional": [["O", 0.3388, 0.2992, 0.055], ["Zr", 0.2978, 0.1286, 0.986], ["Zr", 0.0439, 0.0, 0.8749], ["O", 0.4657, 0.2851, 0.5312], ["O", 0.083, 0.5372, 0.6615], ["O", 0.1063, 0.1423, 0.9808], ["O", 0.8693, 0.4147, 0.2575], ["Zr", 0.1377, 0.5572, 0.4832], ["O", 0.2492, 0.1723, 0.6196], ["O", 0.626, 0.8796, 0.8393], ["Zr", 0.012, 0.3034, 0.9276], ["O", 0.8289, 0.6019, 0.1062], ["O", 0.8383, 0.4747, 0.7635], ["O", 0.169, 0.9205, 0.3623], ["O", 0.4828, 0.6485, 0.5731], ["Zr", 0.7849, 0.391, 0.6214], ["O", 0.1132, 0.3429, 0.5158], ["O", 0.2153, 0.6041, 0.844], ["Zr", 0.5625, 0.2062, 0.3645], ["O", 0.373, 0.3816, 0.3305], ["O", 0.2686, 0.6615, 0.3691], ["Zr", 0.7087, 0.5139, 0.2525], ["O", 0.9015, 0.4997, 0.5], ["O", 0.887, 0.8875, 0.4395], ["Zr", 0.1274, 0.7704, 0.2588], ["O", 0.1316, 0.3224, 0.7829], ["O", 0.5963, 0.2389, 0.1922], ["O", 0.7041, 0.2368, 0.707], ["Zr", 0.6973, 0.0503, 0.7726], ["O", 0.3015, 0.4698, 0.5431], ["Zr", 0.6734, 0.2614, 0.0303], ["Zr", 0.5205, 0.2829, 0.7267], ["O", 0.0733, 0.8103, 0.904], ["O", 0.417, 0.9956, 0.0355], ["O", 0.9565, 0.1715, 0.8031], ["O", 0.2477, 0.987, 0.8595], ["O", 0.7386, 0.8424, 0.1205], ["Zr", 0.8485, 0.0638, 0.4763], ["O", 0.096, 0.4831, 0.3012], ["O", 0.6496, 0.4652, 0.0803], ["O", 0.9716, 0.7603, 0.6494], ["Zr", 0.3583, 0.7784, 0.5273], ["Zr", 0.5866, 0.7325, 0.7214], ["O", 0.3919, 0.1244, 0.364], ["O", 0.9917, 0.5054, 0.9369], ["Zr", 0.0837, 0.0621, 0.2756], ["Zr", 0.5962, 0.913, 0.0361], ["O", 0.0906, 0.3589, 0.0922], ["Zr", 0.8632, 0.6942, 0.5015], ["Zr", 0.2407, 0.4648, 0.7328], ["O", 0.6153, 0.4476, 0.6205], ["Zr", 0.9018, 0.8017, 0.0496], ["O", 0.4971, 0.7474, 0.0766], ["O", 0.7727, 0.6584, 0.3478], ["Zr", 0.987, 0.509, 0.1335], ["Zr", 0.3809, 0.9786, 0.2377], ["O", 0.0774, 0.0003, 0.6932], ["O", 0.0379, 0.7074, 0.4164], ["O", 0.4382, 0.833, 0.3589], ["O", 0.6236, 0.6098, 0.8514], ["Zr", 0.2863, 0.2671, 0.4607], ["Zr", 0.4954, 0.4804, 0.4834], ["O", 0.6801, 0.0826, 0.4203], ["Zr", 0.774, 0.5352, 0.9309], ["O", 0.0491, 0.6827, 0.1213], ["Sr", 0.4615, 0.4927, 0.9677], ["O", 0.8386, 0.3343, 0.9943], ["Zr", 0.0284, 0.6565, 0.8025], ["Zr", 0.3546, 0.0262, 0.7083], ["O", 0.2377, 0.074, 0.1686], ["Sr", 0.2922, 0.7863, 0.9464], ["Zr", 0.983, 0.3288, 0.3763], ["Zr", 0.2517, 0.3803, 0.19], ["O", 0.0184, 0.9105, 0.1792], ["O", 0.9272, 0.1618, 0.3065], ["O", 0.3139, 0.5504, 0.1332], ["O", 0.6703, 0.0871, 0.9605], ["Zr", 0.4063, 0.6758, 0.2286], ["O", 0.4095, 0.4292, 0.7639], ["O", 0.5383, 0.5865, 0.3189], ["Zr", 0.0615, 0.1909, 0.6436], ["O", 0.1577, 0.2455, 0.3138], ["O", 0.8862, 0.9554, 0.9469], ["O", 0.8982, 0.2503, 0.5408], ["O", 0.4245, 0.8354, 0.7075], ["Sr", 0.6648, 0.8546, 0.3425], ["O", 0.2852, 0.8155, 0.1716], ["O", 0.2789, 0.9428, 0.5624], ["O", 0.5841, 0.3271, 0.895], ["O", 0.863, 0.6991, 0.8927], ["O", 0.821, 0.0145, 0.6497], ["O", 0.1961, 0.7237, 0.5828], ["O", 0.6427, 0.3838, 0.3885], ["Zr", 0.089, 0.8838, 0.5478], ["O", 0.5348, 0.077, 0.6919], ["O", 0.0474, 0.0737, 0.4816], ["O", 0.712, 0.7484, 0.5934], ["O", 0.3812, 0.1832, 0.8234], ["O", 0.5584, 0.9876, 0.2072]]}, "run_times": ["r²SCAN and HSE06 on the channel in our DFT code, 2 runs (3 to 12 atoms): 17 to 235 s each on 16 vCPUs (AMD EPYC, Intel Xeon).", "melt, quench and vibrations of the glass with PET-MAD, 6 runs (99 atoms): 1,407 to 3,397 s each on 4 vCPUs (AMD EPYC).", "r²SCAN relaxation of the glass in our DFT code, 6 runs (99 atoms): 95 to 653 s each on 16 vCPUs (AMD EPYC, Intel Xeon).", "levels of the glass in our DFT code, once with HSE06 and twice with dielectric-dependent PBE0, 6 runs (99 atoms): 239 to 383 s each on 16 vCPUs (AMD EPYC, Intel Xeon).", "melt and quench of the film with PET-MAD, 16 runs (148 atoms): 1,326 to 3,164 s each on 4 vCPUs (AMD EPYC, Intel Xeon).", "relaxation of the sheet on the film with PET-MAD and D3, 16 runs (184 atoms): 489 to 826 s each on 4 vCPUs (AMD EPYC).", "r²SCAN+rVV10 relaxation of the stack in our DFT code, 16 runs (184 atoms): 128 to 544 s each on 16 vCPUs (AMD EPYC, Intel Xeon)."]}